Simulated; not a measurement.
{"formula": "Sr16V12O39", "space_group": "P1", "property": "effective masses", "method": {"name": "r²SCAN+U without spin–orbit coupling or phonons, as the bare bands' conductivity masses, averaged over each edge's carriers at 300 K", "program": "The DFT code and BoltzTraP2 26.3.1", "known_error": "We have no test on magnets, whose masses depend strongly on the functional and the U."}, "notes": ["A carrier's mass is the harmonic mean over directions.", "The distance to the next band is the least at one k-point, among the states within 0.1 eV of the edge.", "A density-of-states mass is that of one band with both spins which would hold as many carriers.", "The moments are held in their order, which a real crystal may have lost at 300 K. Another order, even of nearly the same energy, can halve or double a heavy mass.", "Values are capped at 50 mₑ. A heavier mass is only rough, and the interpolation's noise can make it far too light.", "The calculated cell is nearly 4 copies of a smaller one. That folds the bands, so the next band can be the same one, brought from another wavevector.", "These masses can depend strongly on the U, and with the same U two codes differed by a quarter in one of our tests. Real carriers in such a crystal may hop as small polarons, which are left out.", "The remaining notes are on the crystal's structure and ground state.", "In our tests on oxides, the gap in r²SCAN with a U missed measured ones by 0.5 eV on average, and was about as often too wide as too narrow.", "r²SCAN+U can choose the wrong magnetic order, or give one to a crystal that really has none."], "caution": "Some of these results are doubtful; see the notes after them.", "values": {"electron_mass_mₑ": 0.69, "electron_masses_by_direction_mₑ": {"at 8° from the normal to the ac plane": 0.26, "along a": 1.9, "normal to the ab plane": "over 50"}, "electron_density_of_states_mass_mₑ": 0.99, "effective_density_of_conduction_states_at_300_K_per_cm3": 2.5e+19, "distance_to_the_next_conduction_band_of_its_spin_eV": 0.36, "distance_to_the_conduction_bottom_of_the_other_spin_eV": 0.32, "hole_mass_mₑ": 2.3, "hole_masses_by_direction_mₑ": {"along a": 1.0, "at 8° from the normal to the ac plane": 3.5, "normal to the ab plane": "over 50"}, "hole_density_of_states_mass_mₑ": 5.1, "effective_density_of_valence_states_at_300_K_per_cm3": 2.9e+20, "distance_to_the_next_valence_band_of_its_spin_eV": 0.0, "distance_to_the_valence_top_of_the_other_spin_eV": 0.03}, "structure": {"cell": {"a": 7.715, "b": 8.628, "c": 14.308, "alpha": 79.55, "beta": 82.26, "gamma": 63.45}, "sites": [["Sr", "1a", 0, 0, 0], ["Sr", "1a", 0.0267, 0.0703, 0.7332], ["Sr", "1a", 0.1624, 0.3757, 0.5448], ["Sr", "1a", 0.1919, 0.4439, 0.2741], ["Sr", "1a", 0.2314, 0.5111, 0.0004], ["Sr", "1a", 0.2685, 0.5757, 0.7341], ["Sr", "1a", 0.4168, 0.8659, 0.5442], ["Sr", "1a", 0.4492, 0.9307, 0.2742], ["Sr", "1a", 0.4827, -0.0001, 0.0004], ["Sr", "1a", 0.5184, 0.0698, 0.7367], ["Sr", "1a", 0.6731, 0.3748, 0.5445], ["Sr", "1a", 0.71, 0.4439, 0.2741], ["Sr", "1a", 0.7397, 0.5116, 0.0005], ["Sr", "1a", 0.7703, 0.5779, 0.7343], ["Sr", "1a", 0.928, 0.8664, 0.5438], ["Sr", "1a", 0.9658, 0.9308, 0.2741], ["V", "1a", 0.0611, 0.1544, 0.4134], ["V", "1a", 0.097, 0.22, 0.1373], ["V", "1a", 0.1298, 0.2915, 0.8611], ["V", "1a", 0.3122, 0.6506, 0.4157], ["V", "1a", 0.346, 0.7203, 0.1405], ["V", "1a", 0.383, 0.7863, 0.8598], ["V", "1a", 0.5601, 0.1471, 0.4307], ["V", "1a", 0.5984, 0.2239, 0.1245], ["V", "1a", 0.6309, 0.2933, 0.857], ["V", "1a", 0.8106, 0.6526, 0.418], ["V", "1a", 0.8472, 0.7186, 0.1398], ["V", "1a", 0.879, 0.797, 0.8573], ["O", "1a", -0.0007, 0.5501, 0.868], ["O", "1a", 0.0451, 0.1159, 0.5542], ["O", "1a", 0.0535, 0.6539, 0.4142], ["O", "1a", 0.0801, 0.1871, 0.2711], ["O", "1a", 0.1044, 0.7167, 0.141], ["O", "1a", 0.1123, 0.2557, 0.0044], ["O", "1a", 0.1295, 0.7913, 0.8624], ["O", "1a", 0.1458, 0.3294, 0.7214], ["O", "1a", 0.1877, 0.9004, 0.4138], ["O", "1a", 0.2231, 0.9684, 0.1365], ["O", "1a", 0.258, 0.034, 0.8648], ["O", "1a", 0.2905, 0.622, 0.5569], ["O", "1a", 0.3262, 0.6916, 0.2785], ["O", "1a", 0.3299, 0.1596, 0.4028], ["O", "1a", 0.3507, 0.2202, 0.1391], ["O", "1a", 0.3691, 0.7419, 0.0038], ["O", "1a", 0.3733, 0.2915, 0.8631], ["O", "1a", 0.3967, 0.831, 0.7178], ["O", "1a", 0.4321, 0.4102, 0.4164], ["O", "1a", 0.4785, 0.4471, 0.1573], ["O", "1a", 0.5017, 0.5504, 0.8588], ["O", "1a", 0.5412, 0.1203, 0.5601], ["O", "1a", 0.5685, 0.6537, 0.4144], ["O", "1a", 0.5913, 0.7168, 0.1407], ["O", "1a", 0.6124, 0.2593, 0.9981], ["O", "1a", 0.6306, 0.7915, 0.8629], ["O", "1a", 0.6498, 0.3245, 0.7199], ["O", "1a", 0.6847, 0.9085, 0.4107], ["O", "1a", 0.7099, 0.9852, 0.1552], ["O", "1a", 0.7605, 0.0311, 0.8622], ["O", "1a", 0.794, 0.6177, 0.5569], ["O", "1a", 0.792, 0.1596, 0.403], ["O", "1a", 0.8301, 0.686, 0.2725], ["O", "1a", 0.8424, 0.2201, 0.1392], ["O", "1a", 0.8538, 0.7704, 0.0108], ["O", "1a", 0.8863, 0.2916, 0.8631], ["O", "1a", 0.8994, 0.8242, 0.7195], ["O", "1a", 0.9378, 0.4009, 0.4136], ["O", "1a", 0.9699, 0.4744, 0.1373]], "relaxed_in": "r²SCAN+U (U = 1 eV on V)", "starting_structure": "a calculated one from the Materials Project"}, "ground_state": {"method": "r²SCAN+U", "program": "dft", "energy_above_hull_meV_per_atom": 0, "magnetic_order": "ferrimagnetic", "kind_of_order_is_decided_in_this_method": false}, "notes_on_the_results": {"notes": ["Electrons: 0.26 mₑ at 8° from the normal to the ac plane, 1.90 along a and 8000 normal to the ab plane, with a harmonic mean of 0.69. Their density-of-states mass, that of one band with both spins which would hold as many carriers as all their valleys do, is 0.99 mₑ. At the edge's own wavevector, the next band of its spin lies 0.46 eV higher. Among the states within 0.1 eV of the edge, that vertical distance falls to about 0.36 eV. The other spin's edge lies about 0.32 eV higher.", "Holes: 1.00 mₑ along a, 3.47 at 8° from the normal to the ac plane and over 500 normal to the ab plane, with a harmonic mean of 2.33. Their density-of-states mass, that of one band with both spins which would hold as many carriers as all their valleys do, is 5.07 mₑ. At the edge's own wavevector, the next band of its spin lies 0.05 eV lower. Among the states within 0.1 eV of the edge, that vertical distance falls to zero. The other spin's edge lies about 0.03 eV lower.", "The gap of these bands, 0.34 eV, is well under HSE06's, 1.36, but HSE06 can overstate the gaps of such compounds, so either may be the nearer.", "The real crystal may be a metal, without these band edges.", "The remaining notes are on the crystal's structure and ground state.", "The magnetic order is undecided, since the lowest states are too close to rank with confidence."]}, "run_times": {"this_property": ["r²SCAN+U single point with band energies, 5 runs (67 atoms, 140 k-points, spin-polarised): from 12 min (bands at 42 k-points) to 19 min (bands at 143 k-points) on 16 vCPUs (AMD EPYC), summing to 83 min.", "r²SCAN+U single point with band energies, 6 runs (67 atoms, 140 k-points, spin-polarised): from 9.1 min (bands at 1 k-point) to 19 min (bands at 160 k-points) on 16 vCPUs (AMD EPYC), summing to 94 min.", "BoltzTraP2, band interpolation and Boltzmann transport (67 atoms, 18 bands, 718 irreducible k-points): 31 s on 4 vCPUs (Intel Xeon).", "Together these used 47 vCPU-hours."]}}